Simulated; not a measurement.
{"formula": "BaSr2SnSe4", "space_group": "Imma", "property": "refractive index and optical absorption", "method": {"name": "r²SCAN+rVV10 by independent particles, moved to HSE06's gap, without excitons, local fields, phonons or spin–orbit coupling", "program": "dft", "known_error": "In our tests on 54 crystals with direct gaps over 1.2 eV, it missed the refractive index measured below the gap by 3% on average, while Abbe numbers were about a quarter too high, and absorption near the edge was often only half the measured."}, "notes": ["The onsets share the error of HSE06's gap. In our tests on 150 semiconductors to which it gave 1 to 4 eV, HSE06 missed the measured gap by 0.3 eV on average, and was up to about 1 eV too narrow in ionic ones.", "Coordinates of k are in the reciprocal axes of the conventional cell.", "The remaining notes are on the crystal's structure and ground state.", "The gap in r²SCAN+rVV10 is typically 20 to 30% too narrow, by our tests."], "structure": {"cell": {"a": 8.906, "b": 8.899, "c": 12.582}, "sites": [["Ba", "4a", 0, 0, 0], ["Sr", "4b", 0, 0, 0.5], ["Sr", "4c", 0.25, 0.25, 0.25], ["Sn", "4d", 0.25, 0.25, 0.75], ["Se", "8h", 0, 0.0034, 0.7452], ["Se", "8i", 0.2402, 0.25, 0.5017]], "relaxed_in": "r²SCAN+rVV10", "starting_structure": "a calculated one from the Alexandria database"}, "values": {"refractive_index_at_long_wavelengths": 2.55, "electronic_permittivity": 6.48, "refractive_index_at_589_nm": 2.8, "refractive_index_at_589_nm_by_polarisation": {"along a": 2.83, "along b": 2.81, "along c": 2.78}, "birefringence_at_long_wavelengths": 0.022, "birefringence_at_589_nm": 0.048, "abbe_number": null, "onset_of_direct_absorption_at_1_per_μm_eV": 2.53, "onset_above_band_gap_eV": 0.07, "onset_of_direct_absorption_at_10_per_μm_eV": 3.13, "direct_absorption_at_589_nm_per_μm": 0, "efficiency_of_an_ideal_solar_cell_0.5_μm_thick_by_direct_absorption_percent": 11.6}, "ground_state": {"method": "r²SCAN+rVV10", "program": "dft", "energy_above_hull_meV_per_atom": 69, "magnetic_order": "none"}, "notes_on_the_results": {"notes": ["Every transition is moved up by 0.32 eV, which makes the least direct gap 2.46 eV, as in HSE06. That is also its band gap.", "The transition across r²SCAN+rVV10's least direct gap, at the zone-boundary point k = (0, 0.5, 0.5), is allowed: its Kane energy 2|p|²/m is 1.17 eV, as a mean over polarisations (0.00 along a, 3.0 along b and 0.54 along c).", "Some polarisation reaches 1 per μm at 2.47 eV, and at 2.85 eV all of them do, a spread of 0.38 eV. By axis, it is first reached at 2.77 eV along a, 2.47 eV along b and 2.85 eV along c.", "Up to 9 eV, the mean ε₂, smoothed by 0.1 eV, has peaks of 13 at 4.3 eV and 5.5 at 7.2 eV.", "The mean index rises by 0.2955 from 656 to 486 nm, for an Abbe number of 6.1, which doesn't count, since the crystal absorbs at or near those wavelengths.", "Sunlight (AM1.5G) offers 6.7 mA/cm² above the band gap of 2.46 eV, of which a film 500 nm thick on a mirror, with no reflection at its front, absorbs 5.8. With only the radiative loss of a perfect absorber with that gap, a film's efficiency would be 11.6%."]}, "run_times": {"this_property": ["HSE06 single point with band energies (16 atoms, 3×3×3 k-mesh, bands at 5 k-points): 40 s on 16 vCPUs (AMD EPYC).", "r²SCAN+rVV10 single point with independent-particle optics (16 atoms, 48 k-points, 225 bands, k·p interpolation between the k-points): 3.9 min on 4 vCPUs (AMD EPYC).", "r²SCAN+rVV10 single point with independent-particle optics (16 atoms, 48 k-points, 1 k-point for the optics, 61 empty bands): 78 s on 4 vCPUs (AMD EPYC).", "Together these used 31 vCPU-minutes."]}}